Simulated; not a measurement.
{"series": "Capture at the (+1/0) level of interstitials in bixbyite Y₂O₃", "what_changes": "the atom that is put in", "about": "These values are gathered from the members' own records, and the series may have further members that aren't given here. A pair of members is compared in the methods that have both. The methods disagree on it if two put it in opposite orders, each by more than any stated margin, and it's otherwise too close to tell if one is within that margin. Signs are counted likewise. A percentage is null where the mean size is within the margin. Agreement between methods doesn't show that they're right.", "quantities": [{"quantity": "the level above the valence band, in eV", "methods_and_checks": ["DFT, in supercells of 120 to 224 sites, with the screened hybrid HSE06, r²SCAN with 1/ε∞ of exact exchange (DD-r²SCAN), the middle-range hybrid HISS and plain r²SCAN. Each has its own band edges and its own curves, along the line between the two charges' minima. A small v is a vacancy. HSE06's levels passed their lab check, missing 55 measured ones, mostly in Si, Ge and GaN, by 0.13 eV on average (10% of the gap), while HISS's and r²SCAN's failed it. HSE06's differences within a host missed by 0.14 eV, nearly their own mean size, its only three in oxides were about 0.4 eV too shallow, and no gate oxide or silicon nitride was checked."], "members": [{"member": "H_i", "note": "0 is never the stable charge.", "HSE06": 5.1, "DD-r²SCAN": 5.82, "HISS": 5.79, "r²SCAN": 4.3}, {"member": "O_i", "HSE06": 0.8, "DD-r²SCAN": 1.43, "HISS": 1.26, "r²SCAN": 0.09}], "agreement": {"margin": 0.03, "all methods": {"on_each_member's_sign": {"agree": 2, "disagree": 0}, "on_each_pair's_order": {"agree": 1, "disagree": 0}}, "DD-r²SCAN against HSE06": {"on_each_member's_sign": {"agree": 2, "disagree": 0}, "on_each_pair's_order": {"agree": 1, "disagree": 0}, "mean_difference": 0.675, "mean_absolute_difference_as_percent_of_the_mean_size": 22.9, "mean_absolute_difference_in_changes_between_members_as_percent_of_their_mean_size": 2.1}, "HISS against HSE06": {"on_each_member's_sign": {"agree": 2, "disagree": 0}, "on_each_pair's_order": {"agree": 1, "disagree": 0}, "mean_difference": 0.575, "mean_absolute_difference_as_percent_of_the_mean_size": 19.5, "mean_absolute_difference_in_changes_between_members_as_percent_of_their_mean_size": 5.3}, "r²SCAN against HSE06": {"on_each_member's_sign": {"agree": 2, "disagree": 0}, "on_each_pair's_order": {"agree": 1, "disagree": 0}, "mean_difference": -0.755, "mean_absolute_difference_as_percent_of_the_mean_size": 25.6, "mean_absolute_difference_in_changes_between_members_as_percent_of_their_mean_size": 2.1}}}, {"quantity": "the mean of the two charges' relaxation energies, in eV", "methods_and_checks": ["DFT, in supercells of 120 to 224 sites, with the screened hybrid HSE06, r²SCAN with 1/ε∞ of exact exchange (DD-r²SCAN), the middle-range hybrid HISS and plain r²SCAN. Each has its own band edges and its own curves, along the line between the two charges' minima. A small v is a vacancy. These missed their lab check: 20 in HSE06, mostly in GaN, were too large by 0.17 eV on average (53% of their mean), as an offset and not a factor, though changes within a host were good to 28%."], "members": [{"member": "H_i", "note": "0 is never the stable charge. HSE06's, DD-r²SCAN's, HISS's and r²SCAN's rest on an extended curve.", "HSE06": 1.32, "DD-r²SCAN": 1.36, "HISS": 1.41, "r²SCAN": 1.22}, {"member": "O_i", "note": "HSE06's, DD-r²SCAN's, HISS's and r²SCAN's rest on an extended curve.", "HSE06": 1.45, "DD-r²SCAN": 1.61, "HISS": 1.7}]}, {"quantity": "the classical barrier to capturing a hole, in eV, where the level is in the gap and the curves give one under 2.5", "methods_and_checks": ["DFT, in supercells of 120 to 224 sites, with the screened hybrid HSE06, r²SCAN with 1/ε∞ of exact exchange (DD-r²SCAN), the middle-range hybrid HISS and plain r²SCAN. Each has its own band edges and its own curves, along the line between the two charges' minima. A small v is a vacancy. These missed their lab check: half of 16 in HSE06 were 0.12 to 2.3 eV where the measured activation energy is under 0.09, so a high one doesn't show that the real capture is slow."], "members": [{"member": "H_i", "note": "0 is never the stable charge. HSE06's is over 2.5."}, {"member": "O_i", "note": "HSE06's, DD-r²SCAN's, HISS's and r²SCAN's rest on an extended curve.", "HSE06": 0.07, "DD-r²SCAN": 0.0, "HISS": 0.03}]}]}